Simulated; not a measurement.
{"formula": "MnNi3Al2", "space_group": "P-3m1", "property": "magnetocrystalline anisotropy and orbital moments", "method": {"name": "r²SCAN with spin–orbit coupling, in the projected form, by second variation, summed by tetrahedra", "program": "dft", "known_error": "On 20 ferromagnetic metals in our tests, given their measured structures and orders, it had the measured easy direction for 16 and the anisotropy constant within a factor of two for 10, but another order can reverse its sign. r²SCAN has no unique form for spins that can tilt. On 60 random magnets with small cells, in the DFT code but with smearing, older PAW data and coarser k-meshes, the spin–orbit part in its multicollinear form, which we trust less, differed from the projected form's by a median of 21%, and had the other sign for 6. In the projected form, second variation came within 10% of self-consistent runs for 56 of the 58 of those that had both."}, "notes": ["The anisotropy is for 0 K, and includes the dipolar energy. We haven't tested the orbital moments against measurements.", "The remaining notes are on the crystal's structure and ground state.", "r²SCAN can give a metal moments that are too large, or that the real one lacks, and can choose the wrong order."], "structure": {"cell": {"a": 4.056, "c": 5.006}, "sites": [["Mn", "1a", 0, 0, 0], ["Ni", "1b", 0, 0, 0.5], ["Ni", "2d", "1/3", "2/3", 0.1705], ["Al", "2d", "1/3", "2/3", 0.6708]], "relaxed_in": "r²SCAN", "starting_structure": "a calculated one from the Alexandria database"}, "values": {"anisotropy_constant_MJ_per_m3": -0.37, "anisotropy_energy_meV_per_magnetic_atom": -0.054, "easy_plane_at_right_angles_to": "c", "direction_is_clear_of_the_k_point_error": true, "orbital_moments_μB": {"spins along c": {"Mn": 0.017, "Ni2": 0.03}, "spins along a": {"Mn": 0.015, "Ni2": 0.03}}}, "ground_state": {"method": "r²SCAN", "program": "dft", "energy_above_hull_meV_per_atom": 10, "magnetic_order": "antiferromagnetic"}, "notes_on_the_results": {"notes": ["In the calculated order, spins are parallel out to 2.90 Å, and opposed in 1/3 of the Ni2–Ni2 pairs at 4.05 Å and in none of the Mn–Mn pairs at 4.06 Å. An element's sites are numbered as they come in the structure. The real crystal's pattern can be another.", "Spin–orbit coupling is added to the collinear state by second variation. In r²SCAN the spin moments within atomic spheres are Mn ±3.61, Ni2 ±0.57 μB. The magnetic atoms are taken to be those of Mn and Ni2.", "The spins lie in the plane at right angles to c. Along c they cost 0.054 meV per magnetic atom more, so K = −0.365 MJ/m³, to within about 0.011 from the k-points and how they are summed.", "In meV per magnetic atom, the energy along a less that along c is made of +0.001 from spin–orbit coupling in second variation with smearing, +0.000 from removing the smearing and −0.055 from the dipolar fields between the atoms (without a sample's shape). Half the change in each element's spin–orbit energy is Mn −0.006, Ni +0.007, Al −0.001. That splits what two elements cause together equally between them, and would add up to the first part if second order were exact. The shares leave out what removing the smearing adds, so they are at best a rough guide to which element causes the anisotropy.", "Orbital moments are means over a site's atoms, projected on orthogonalised (Löwdin) atomic orbitals, in second variation, and positive where parallel to the atom's spin.", "The dipolar part is summed over the spin density of the run without spin–orbit coupling. It leaves out each atom's field on itself, taking an atom to be all the points that lie nearest to it.", "In its projected form, r²SCAN sees the spin density only along the direction that is being tested, so a tilt of the spins away from that direction has no exchange field.", "By the DFT code's own check, second variation's spin–orbit part may be off even in sign, through terms of higher order in the coupling or too coarse a k-mesh.", "The finest k-mesh has 1,944 points. The directions' energies are summed on it by tetrahedra, which have no smearing but converge more slowly with the k-mesh. The density, the spin and orbital moments and the elements' shares have a Gaussian smearing of 0.1 eV. The PAW data and the cutoff, of 528 eV, are the defaults of the DFT code."]}, "run_times": {"this_property": ["r²SCAN single point (12 atoms, 243 k-points, spin-polarised): 10 s on 4 vCPUs (Intel Xeon).", "NumPy and SciPy, dipolar sum over the spin density: 4 s on 4 vCPUs (Intel Xeon).", "r²SCAN single point with force-theorem magnetic anisotropy, continued from the converged state (12 atoms, 243 k-points, 1,944-point k-mesh for the non-self-consistent bands, spin-polarised): 96 s on 4 vCPUs (Intel Xeon).", "Together these used 7.3 vCPU-minutes."]}}